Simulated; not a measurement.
{"formula": "CaPd3V4O12", "space_group": "R-3", "property": "orbital make-up of the electronic states", "method": {"name": "r²SCAN+U (U = 1 eV on V), with Löwdin's projections of the states", "program": "our DFT code", "known_error": "In our tests on eleven compounds of Cr to Ni, VASP's U, which acts on other orbitals than our DFT code's, gave the d states 1 to 9 points more of the valence edge, in one made the lowest empty state another band's, and moved the d states' centre up by up to 0.4 eV and the anion's p down by up to 0.6 in the five where those were compared, while another choice of orbitals often changes a share by 10 to 60% of itself."}, "notes": ["Our DFT code projects the states on free atoms' orbitals, made orthogonal by Löwdin's method, and our own script averages over energy, so counts and shares are approximate.", "A shell's centre is the mean energy of the middle 80% of its filled states, over all its element's atoms, and its marks are the means around their 10% and 90% points. Its count includes its share of the bonds, so a formally empty shell has one too.", "What a shell has below the lowest energy that is counted, as in the 2s bands of N, O and F, is left out, so its count can be short.", "Energies are from the Fermi level, and states are counted down to −12 eV. A shell may have gaps between its marks, so its centre is a mean and needn't be a level. Weight in a distant band can pull a mark far out, and the centre too.", "The U lowers the filled states of the shell that it acts on and raises the empty ones, so these figures depend on its size.", "Densities of states are of both spins, and are converged to about 5%, except beside narrow peaks and in dips. Those at the Fermi level are averaged over about 0.1 eV, so beside a steep edge they take in its tail.", "The rest of the states lies in shells that aren't named, such as most elements' outer s, or in no orbital, as between the atoms. Most metals' empty p shells aren't projected on, so their neighbours' counts and shares take in part of that weight.", "The empty d shell of Ca is projected on for the shares, and not for the counts.", "The d shell of Ca is wide enough to take in part of the neighbours' states, so its weight at the Fermi level can be too high.", "The remaining notes are on the crystal's structure and ground state.", "The measured crystal that matches it was made under high pressure, and may be only metastable at normal pressure.", "r²SCAN+U can choose the wrong magnetic order, or give one to a crystal that really has none.", "A U can give moments to a compound with one d electron that really has none, as it does the metal SrVO₃, and VO₂, whose ions really pair.", "With a U, an order of the d orbitals can distort a crystal far more than it really does."], "caution": "The crystal's structure or ground state is in some doubt; see the notes after the results.", "values": {"filled_shells": {"Pd 4d": {"electrons_per_atom": 8.5, "centre_eV": -2.08, "lower_mark_eV": -5.9, "upper_mark_eV": -0.4}, "V 3d": {"electrons_per_atom": 2.9, "centre_eV": -3.79, "lower_mark_eV": -6.5, "upper_mark_eV": -0.6}, "O 2p": {"electrons_per_atom": 4.9, "centre_eV": -4.4, "lower_mark_eV": -6.5, "upper_mark_eV": -1.7}}, "states_at_the_fermi_level_per_eV_per_atom": 0.068, "mean_states_per_eV_per_atom_in_ranges_from_the_fermi_level": {"−1.5 to 0 eV": 0.89, "−0.3 to 0 eV": 0.74, "0 to 0.3 eV": 0.056, "0 to 1.5 eV": 0.35}, "shares_at_the_fermi_level_percent": {"Pd 4d": 48, "O 2p": 29, "V 3d": 16, "Ca 3d": 1, "the rest": 6}, "states_at_the_fermi_level_per_eV_per_atom_of_its_element": {"Ca 3d": 0.009, "Pd 4d": 0.22, "V 3d": 0.056, "O 2p": 0.033}}, "structure": {"cell": {"a": 10.525, "c": 6.373}, "sites": [["Ca", "3a", 0, 0, 0], ["Pd", "9e", 0.5, 0, 0], ["V", "3b", 0, 0, 0.5], ["V", "9d", 0.5, 0, 0.5], ["O", "18f", 0.0211, 0.1568, 0.6836], ["O", "18f", 0.0421, 0.2605, 0.0683]], "relaxed_in": "r²SCAN+U (U = 1 eV on V)", "starting_structure": "a measured one from the Crystallography Open Database"}, "ground_state": {"method": "r²SCAN+U", "program": "our DFT code", "energy_above_hull_meV_per_atom": 112, "magnetic_order": "ferromagnetic"}, "notes_on_the_results": {"notes": ["Within 1.5 eV of the Fermi level the density of states, per eV and atom and averaged over about 0.1 eV, is highest (1.56) at −1.10 eV. It stays above half of that from −1.53 to −0.88 eV, which reaches beyond those 1.5 eV. Within 1.5 eV of the Fermi level it is lowest (0.047) at +0.10 eV.", "The remaining notes are on the crystal's structure and ground state.", "The crystal's relaxation began in space group Im-3 with 20 atoms in the primitive cell, and didn't keep that symmetry.", "The electrons with a U may settle in several states, and this is the lowest that a search found in this cell.", "The crystal comes out as a metal with its U, which suits insulators: a U favours moments, and an order of charges or orbitals that would open a gap can be missed."]}, "run_times": {"this_property": ["Our DFT code, r²SCAN+U single point with density of states, 2 runs (20 atoms, 7×7×7 k-mesh, 13×13×13 k-mesh for the density of states, spin-polarised): 5.5 to 6.2 min each on 16 vCPUs (AMD EPYC).", "Of these, the runs added for the analysis of the shells (methods run: r²SCAN+U) used 88 vCPU-minutes.", "Of these, the runs added for the analysis of the Fermi level (methods run: r²SCAN+U) used 99 vCPU-minutes.", "A calculation may also rest on runs that weren't added for it."]}}